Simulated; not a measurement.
{"formula": "NaLiSe", "space_group": "Pnma", "property": "band gap", "method": {"name": "HSE06, without phonons or spin–orbit coupling, but for the values that name the coupling", "program": "dft", "known_error": "In our tests on 150 semiconductors to which it gave 1 to 4 eV, HSE06 missed the measured gap by 0.3 eV on average, and was up to about 1 eV too narrow in ionic ones."}, "notes": ["In our tests on 16 gaps under 4 eV, HSE06 with the coupling was 0.2 eV narrower than measured on average, and it can be 1 eV narrower in an ionic crystal."], "structure": {"cell": {"a": 7.143, "b": 4.241, "c": 7.718}, "sites": [["Na", "4c", 0.0149, 0.25, 0.1833], ["Li", "4c", 0.1428, 0.25, 0.5715], ["Se", "4c", 0.2777, 0.25, 0.8926]], "relaxed_in": "r²SCAN", "starting_structure": "a calculated one from the Materials Project"}, "values": {"band_gap_eV": 3.49, "gap_type": "direct", "valence_top_at": "Γ", "conduction_bottom_at": "Γ", "least_direct_gap_eV": 3.49, "band_gap_with_spin_orbit_eV": 3.4}, "ground_state": {"method": "r²SCAN", "program": "dft", "energy_above_hull_meV_per_atom": 0, "band_gap_eV": 3.28, "magnetic_order": "none"}, "notes_on_the_results": {"notes": ["The gap with spin–orbit coupling is HSE06's, less the 0.09 eV that the coupling takes from the gap in r²SCAN on this structure."]}, "run_times": {"this_property": ["HSE06 single point with band energies (12 atoms, 45 k-points, bands at 3 k-points): 19 s on 16 vCPUs (AMD EPYC).", "r²SCAN+SOC single point with band energies (12 atoms, 54 k-points, with a search for the band edges over many further k-points): 9 s on 16 vCPUs (AMD EPYC).", "Together these used 7.5 vCPU-minutes.", "Of these, the runs added for a study of the band edges with spin–orbit coupling (methods run: r²SCAN+SOC) used 2.4 vCPU-minutes.", "A calculation may also rest on runs that weren't added for it."]}}